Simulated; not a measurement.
{"formula": "CdSnGeAsP", "space_group": "P1", "property": "Bader charges", "method": {"name": "r²SCAN, with Bader's analysis of the density", "program": "our DFT code", "known_error": "In our tests on over 100 crystals, our DFT code's and VASP's mean charges of an element differed by 0.01 e in the median, and by about 0.3 e at most, in perchlorates, where our DFT code's match a calculation with all the electrons."}, "notes": ["A Bader charge is not an oxidation state: in a salt it's usually smaller, and in an alloy it also counts how the atoms share the space.", "Our own script averages the atoms' charges, and gives any maximum of the density on a bond between two like atoms of a non-metal or metalloid to those atoms.", "Electrons between the atoms, as in an electride, count as an atom's unless the density has a maximum there.", "The values leave out spin–orbit coupling."], "caution": "The crystal's structure or ground state is in some doubt; see the notes after the results.", "structure": {"cell": {"a": 3.906, "b": 5.083, "c": 6.59, "alpha": 112.63, "beta": 90.16, "gamma": 91.12}, "sites": [["Cd", "1a", 0, 0, 0], ["Sn", "1a", 0.7587, 0.5155, 0.3243], ["Ge", "1a", 0.255, 0.2262, 0.7184], ["As", "1a", 0.2666, 0.8696, 0.3354], ["P", "1a", 0.7656, 0.5148, 0.7161]], "relaxed_in": "r²SCAN", "starting_structure": "a calculated one from the Alexandria database"}, "values": {"mean_charges_e": {"Cd": 0.49, "Sn": 0.59, "Ge": 0.38, "As": -0.7, "P": -0.77}, "mean_basin_volumes_Å3": {"Cd": 22.1, "Sn": 24.9, "Ge": 20.9, "As": 27.2, "P": 25.6}}, "ground_state": {"method": "r²SCAN", "program": "our DFT code", "energy_above_hull_meV_per_atom": 99, "magnetic_order": "none"}, "notes_on_the_results": {"notes": ["The remaining notes are on the crystal's structure and ground state.", "The ground state's bands, in r²SCAN, touch or overlap only slightly, and that functional can close a real gap."]}, "run_times": {"this_property": ["Our DFT code, r²SCAN single point with Bader charges (5 atoms, 756 k-points): 22 s on 16 vCPUs (AMD EPYC)."]}}